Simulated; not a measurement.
{"formula": "CuAl3P2Se2", "space_group": "P-4m2", "property": "point defect", "of": {"defect": "N on Se's site"}, "method": {"name": "r²SCAN supercell at one k-point, searched from several starting structures in PBEsol, corrected for its size, and set against HSE06's band edges", "program": "VASP 6.6.1, with our DFT code for the band edges and the permittivity, and pydefect 0.10.1 for the correction", "known_error": "Twenty-four acceptors' levels were 0.26 eV from measured ones on average, and mostly too deep, and localised holes were up to 0.8 eV too deep; formation energies were 0.5 eV off for Schottky and Frenkel pairs, nearly all in halides, and a like calculation of neutral oxygen vacancies was 0.8 eV off."}, "notes": ["Charges from +1 to −1 were calculated, in a supercell of 64 atoms whose images lie 11.0 Å apart. There, at one mean-value k-point, away from Γ, VASP relaxed nine defect structures with PBEsol, and then, with r²SCAN, the best at each charge that the defect held. A relaxation stops, often at its first step in the second functional, once it is predicted to gain under 4 meV more in the first or 8 meV in the second, and that gain is counted. One that runs out of steps may have up to 50 meV left. The size correction (after Kumagai and Oba) uses a static permittivity of 9.1 to 9.2 by axis.", "N₂ is taken as no richer than at 1000 K and 1 bar, and all else is at 0 K.", "Only the nearest neighbours are listed, so longer bonds may be left out.", "The remaining notes are on the crystal's structure and ground state.", "r²SCAN puts Cu's and Ag's filled d levels too high, so such a compound's gap is typically 0.6 to 1.1 eV too narrow, and can close."], "caution": "Some of these results are doubtful; see the notes after them.", "structure": {"cell": {"a": 3.891, "c": 11.126}, "sites": [["Cu", "1a", 0, 0, 0], ["Al", "1d", 0, 0, 0.5], ["Al", "2f", 0.5, 0.5, 0.2558], ["P", "2g", 0, 0.5, 0.3773], ["Se", "2g", 0, 0.5, 0.8731]], "relaxed_in": "r²SCAN", "starting_structure": "a calculated one, made by putting other elements into a structure from the Materials Project or the Crystallography Open Database and relaxing it with the learned potential PET-OMat"}, "values": {"host_band_gap_eV": 1.91, "stable_charges": [0, -1], "further_charges_may_be_stable": true, "transition_levels": [{"charges": "0/-1", "above_valence_band_eV": 0.7, "below_conduction_band_eV": 1.21, "kind": "hole localised at the defect"}], "formation_energy_with_fermi_level_at_valence_band_top_eV": {"0": 2.58, "-1": 3.28}, "formation_energy_with_fermi_level_in_mid_gap_eV": 2.33, "growth_for_these_energies": {"favours_the_defect": "most", "chemical_potentials_from_elements_at_0_K_eV": {"N": -1.99, "Se": -0.83}, "in_equilibrium_with": ["the phases into which the crystal would decompose, in its place", "solid AlP from the Materials Project", "solid CuAlSe₂ from the Materials Project", "solid AlN from the Materials Project", "solid Cu₂P from Alexandria", "solid CuP₂ from the Materials Project"]}, "unpaired_electrons": {"0": 1, "-1": 0}, "capture_of_a_carrier": {"charge_before": 0, "captures": "electron", "zero_phonon_line_eV": 1.21, "relaxation_energy_eV": 0.11, "mean_phonon_energy_meV": null, "huang_rhys_factor": null, "classical_barrier_to_nonradiative_capture_eV": null, "emission_peak_if_radiative_eV": 1.1, "emission_width_at_300_K_eV": 0.18}}, "ground_state": {"method": "r²SCAN", "program": "our DFT code", "energy_above_hull_meV_per_atom": 6, "magnetic_order": "none"}, "notes_on_the_results": {"notes": ["Aligned by the mean electrostatic potential, HSE06's valence-band top lies 0.67 eV below r²SCAN's, and its conduction-band bottom 0.03 eV above r²SCAN's, whose gap is 1.20 eV with the supercell's settings. Unless it is said below, a deep level stays put while those edges move, so its depth changes by that edge's shift.", "At the level (0/−1) the hole is localised on and around one Cu (one with 1 N and 3 Se neighbours). Its energy is taken from the orbital that it empties, in the distorted cell with that orbital filled, since r²SCAN would spread it out, and moves with the valence-band top from r²SCAN to HSE06. It isn't known whether the defect can turn positive, since no starting structure put a second hole into the first one's distortion.", "At a charge of −1, it has 2 Al at 1.84 Å and 2 Cu at 1.98 Å, where Se had 2 Cu at 2.40 Å and 2 Al at 2.42 Å, and lies 0.4 Å off the site. At a charge of 0 the defect has the localised hole. 33% of its orbital is on one Cu, with 33% on another Cu and 9% on one N nearby. The first Cu's bond to N, of 1.99 Å, shortens by 0.03 Å, and its 3 bonds to Se, of 2.57 to 2.64 Å, change by between −0.02 and +0.03 Å.", "These energies put the crystal 6 meV per atom above its competing phases of other formulas, which is within the functional's error, so it is taken as level with them, which narrows the chemical potentials' range or fixes them.", "At a charge of 0 the defect can capture an electron from the conduction-band bottom, which frees 1.21 eV. The atoms then move, by 1.0 amu^½ Å in mass-weighted distance, and give 0.11 eV to phonons, so the emission peaks at 1.10 eV. Of that relaxation, 0.04 eV is the correction for the cell's size, mostly for the ions' polarisation beyond it. The motion and its forces are only those within the cell. They relax too little within the cell for the phonons' energy to be told from noise, but by a classical estimate the band is 0.18 eV wide at half its height at 300 K. As it came, that energy is 55 meV, for a Huang–Rhys factor of 2.0, which is only for information. The two states' parabolas cross 2.8 eV up, which is the classical barrier to capture without light. Any error in HSE06's gap passes into these energies. With so little relaxation the barrier can't be told from noise either. In our tests in GaN, this method's emission peaks were 0.15 to 0.9 eV too low."]}, "run_times": {"this_property": ["Our DFT code, r²SCAN single point (8 atoms, 50 k-points): 7 s on 4 vCPUs (AMD EPYC).", "Our DFT code, HSE06 single point with band energies (8 atoms, 147 k-points, bands at 3 k-points): 71 s on 16 vCPUs (AMD EPYC).", "Our DFT code, r²SCAN single point with band energies (8 atoms, 128 k-points, bands at 4 k-points): 8 s on 4 vCPUs (AMD EPYC).", "Our DFT code, r²SCAN DFPT Γ-point phonons, permittivity and Born charges with their ground state (8 atoms, 128 k-points, further k-points of its own for the field's response): 35 s on 16 vCPUs (AMD EPYC).", "pydefect, finite-size charge corrections, 14 runs: 2 to 3 s each on 4 vCPUs, summing to 33 s.", "Its runs, timed or not, include those on the perfect crystal, and any on an element, but not those behind its hull of competing phases."]}}